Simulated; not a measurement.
{"formula": "InOF", "space_group": "Fddd", "property": "Seebeck coefficient against doping and temperature", "of": {"carriers": "holes"}, "method": {"name": "Boltzmann equation at a constant relaxation time, on HSE06's bands with spin–orbit coupling, as our own script fitted them to its levels and r²SCAN's", "program": "The DFT code and BoltzTraP2 26.3.1"}, "notes": ["BoltzTraP2 interpolated the bands from 202 k-points that symmetry leaves distinct, and misses further points near the edges by about 1 meV.", "Each mass is that of one parabolic band with as many holes and the same conductivity or Seebeck coefficient.", "The values without an axis are for grains of all orientations side by side.", "While one sign of carrier conducts, the coefficient depends on how the relaxation time changes with energy, and not on its length. The second set of values has scattering in proportion to the density of states, which in doped crystals missed measurements by more, nearly always falling short, and sometimes had the wrong sign.", "Doping only moves the Fermi level in the static crystal's bands, which is crude at 10²¹ per cm³. Phonon drag and polarons are left out, and whether the crystal can be so doped or so heated isn't calculated.", "The remaining notes are on the crystal's structure and ground state.", "The gap of an oxide of Zn, Cd, In or tetravalent Sn in r²SCAN is often half the real one."], "caution": "Some of these results are doubtful; see the notes after them.", "structure": {"origin_choice": 2, "cell": {"a": 7.06, "b": 8.392, "c": 10.224}, "sites": [["In", "16f", 0.125, 0.4246, 0.125], ["O", "16g", 0.125, 0.125, 0.4884], ["F", "16c", 0, 0, 0]], "relaxed_in": "r²SCAN", "starting_structure": "a measured one from the Crystallography Open Database"}, "values": {"net_doping_per_cm3": [1e+18, 1e+19, 1e+20, 1e+21], "seebeck_coefficient_microvolt_per_K": {"300 K": [514, 319, 147, 108], "600 K": [670, 473, 289, 162], "900 K": [761, 563, 370, 198]}, "seebeck_coefficient_with_scattering_by_density_of_states_microvolt_per_K": {"300 K": [450, 255, 84, -11], "600 K": [556, 358, 170, 49], "900 K": [638, 440, 247, 97]}, "seebeck_coefficient_by_axis_microvolt_per_K": {"a": {"300 K": [515, 319, 144, 97], "600 K": [658, 461, 276, 150], "900 K": [746, 548, 354, 185]}, "b": {"300 K": [513, 318, 149, 124], "600 K": [685, 488, 306, 176], "900 K": [775, 577, 383, 207]}, "c": {"300 K": [522, 326, 152, 56], "600 K": [640, 443, 254, 107], "900 K": [742, 544, 352, 200]}}, "conductivity_over_relaxation_time_1e18_per_ohm_m_s": {"300 K": [0.029, 0.28, 2.6, 18], "600 K": [0.022, 0.22, 2.1, 17], "900 K": [0.018, 0.18, 1.7, 15]}, "conductivity_over_relaxation_time_by_axis_1e18_per_ohm_m_s": {"a": {"300 K": [0.039, 0.39, 3.6, 21], "600 K": [0.029, 0.28, 2.7, 20], "900 K": [0.022, 0.22, 2.1, 18]}, "b": {"300 K": [0.04, 0.4, 3.6, 28], "600 K": [0.032, 0.32, 3.1, 28], "900 K": [0.028, 0.28, 2.8, 26]}, "c": {"300 K": [0.0066, 0.066, 0.63, 3.8], "600 K": [0.0048, 0.047, 0.45, 2.9], "900 K": [0.0033, 0.033, 0.32, 2.5]}}, "fermi_level_below_the_valence_band_top_eV": {"300 K": [-0.09, -0.03, 0.05, 0.19], "600 K": [-0.25, -0.13, -0.01, 0.15], "900 K": [-0.46, -0.28, -0.1, 0.11]}, "conductivity_mass_in_electron_masses": {"300 K": [0.99, 0.99, 1.1, 1.6], "600 K": [1.3, 1.3, 1.4, 1.7], "900 K": [1.6, 1.6, 1.6, 1.8]}, "seebeck_mass_in_electron_masses": {"300 K": [1.2, 1.2, 1.3, 4.0], "600 K": [2.0, 2.0, 2.2, 3.4], "900 K": [2.6, 2.7, 2.7, 3.1]}, "highest_power_factor_over_relaxation_time_1e10_W_per_m_K2_s": {"300 K": 21, "600 K": 44, "900 K": 61}, "doping_at_that_power_factor_per_cm3": {"300 K": 1e+21, "600 K": 1e+21, "900 K": 1e+21}, "seebeck_coefficient_at_that_power_factor_microvolt_per_K": {"300 K": 108, "600 K": 162, "900 K": 198}, "gap_of_these_bands_eV": 3.12}, "ground_state": {"method": "r²SCAN", "program": "dft", "energy_above_hull_meV_per_atom": 0, "magnetic_order": "none"}, "notes_on_the_results": {"notes": ["The bands are r²SCAN's, corrected by a fit to HSE06's own levels at 41 k-points. Near the edges the fit misses a point that is left out of it by about 1 meV, on average.", "The bands have a gap of 3.12 eV, against a gap of 2.14 eV in r²SCAN with spin–orbit coupling.", "Within 0.3 eV of their top, the valence bands have maxima at Γ (one valley).", "The highest power factor is sought among the dopings of 10¹⁷ to 10²¹ per cm³ that give the coefficient the carriers' own sign, and leave the Fermi level within 0.5 eV of the gap. At 300, 600 and 900 K it is still rising at one of those limits."], "on_the_method": {"known_error": "In our only tests with gaps over 1 eV in r²SCAN, on three oxides and TiCoSb, whose gaps reach 2.2 eV, it fell short of all 14 measured coefficients, typically by a third."}}, "run_times": {"this_property": ["r²SCAN+SOC single point with band energies, 5 runs (12 atoms, 75 k-points): from 8 s (bands at 15 k-points) to 19 s (bands at 126 k-points) on 16 vCPUs (AMD EPYC), summing to 61 s.", "Gaussian-process model of a hybrid's correction to the bands, 3 runs: 1 to 2 s each on 4 vCPUs (AMD EPYC), summing to 4 s.", "HSE06+SOC single point with band energies, 2 runs (12 atoms, 3×3×3 k-mesh, light settings): 66 s (bands at 15 k-points) and 81 s (bands at 18 k-points) on 16 vCPUs (AMD EPYC).", "BoltzTraP2, band interpolation and Boltzmann transport (12 atoms, 7 bands, 202 irreducible k-points): 5 s on 4 vCPUs (AMD EPYC).", "BoltzTraP2, band interpolation and search for valleys (12 atoms, 7 bands, 202 irreducible k-points): 3 s on 4 vCPUs (AMD EPYC).", "Together these used 56 vCPU-minutes."]}}